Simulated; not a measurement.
{"formula": "LiBiW2O8", "space_group": "P2/c", "property": "Bader charges", "method": {"name": "r²SCAN, with Bader's analysis of the density", "program": "our DFT code", "known_error": "In our tests on over 100 crystals, our DFT code's and VASP's mean charges of an element differed by 0.01 e in the median, and by about 0.3 e at most, in perchlorates, where our DFT code's match a calculation with all the electrons."}, "notes": ["Sites are numbered by element in the order of the structure's list, and are given only where an element's atoms differ by 0.05 e or more.", "A Bader charge is not an oxidation state: in a salt it's usually smaller, and in an alloy it also counts how the atoms share the space.", "Our own script averages the atoms' charges, and gives any maximum of the density on a bond between two like atoms of a non-metal or metalloid to those atoms.", "The values leave out spin–orbit coupling.", "The remaining notes are on the crystal's structure and ground state.", "With spin–orbit coupling a gap in r²SCAN is usually too narrow, so it needn't be nearer the real one than the gap without."], "structure": {"cell": {"a": 4.976, "b": 6.103, "c": 11.054, "beta": 114.48}, "sites": [["Li", "2e", 0, 0.2657, 0.25], ["Bi", "2f", 0.5, 0.8264, 0.25], ["W", "4g", 0.2681, 0.3274, 0.0189], ["O", "4g", 0.1518, 0.3975, 0.5955], ["O", "4g", 0.2225, 0.1487, 0.1364], ["O", "4g", 0.2754, 0.1403, 0.8956], ["O", "4g", 0.3455, 0.4115, 0.3909]], "relaxed_in": "r²SCAN", "starting_structure": "a calculated one from the Materials Project"}, "values": {"mean_charges_e": {"Li": 0.92, "Bi": 2.14, "W": 3.08, "O": -1.15}, "charges_of_unlike_sites_e": {"O1": -1.22, "O2": -1.11, "O3": -1.09, "O4": -1.19}, "mean_basin_volumes_Å3": {"Li": 3.4, "Bi": 17.2, "W": 9.1, "O": 14.2}}, "ground_state": {"method": "r²SCAN", "program": "our DFT code", "energy_above_hull_meV_per_atom": 0, "magnetic_order": "none"}, "notes_on_the_results": {"notes": ["The remaining notes are on the crystal's structure and ground state.", "Without spin–orbit coupling, a wide gap in r²SCAN of an oxide of Bi is typically within about 10% of the measured edge of absorption."]}, "run_times": {"this_property": ["Our DFT code, r²SCAN single point with Bader charges (24 atoms, 120 k-points): 19 s on 16 vCPUs (Intel Xeon)."]}}